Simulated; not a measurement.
{"formula": "CrNi9Ge2", "space_group": "P4/mmm", "property": "relaxed structure and formation energy", "method": {"name": "r²SCAN", "program": "dft", "known_error": "On magnetic metals in our tests, it missed measured formation enthalpies by 0.08 eV per atom and volumes by 2% on average. Its competing phases and elements may have used any of our builds. Put on one zero, their energies agreed within 0.13 meV per atom in nine of ten, but about one magnetic run in fifty ended in another state."}, "notes": ["A learned potential took the relaxation's first steps, and DFT finished it. No distortion of lower symmetry was looked for, except any that an order of spins or orbitals brings, so the crystal may be unstable against one.", "The hull is built from a list of measured and predicted phases of these elements, in the same method. Most of those were relaxed by a learned potential and then loosely by DFT, which in a few left the potential's cell as it was.", "In our tests the cohesive energies of 22 transition metals missed by 0.4 eV per atom on average, and a compound carries its elements' errors in proportion.", "The states at the Fermi level are averaged over about 0.1 eV.", "A label such as Ni1 counts that element's sites, in the structure's order.", "Our list of phases has no other structure of this formula, so none was compared.", "r²SCAN puts the magnetic metals Cr, Fe and Co too low in energy beside many of their compounds, so one that has been made can seem unstable, most of all where that element is among its competing phases. In our tests, the formation energies of CoSb, Co₂P, Zr₂Co, HfCo₂, FeGe, FeSi and Cr₃Si lay about 0.1 to 0.2 eV per atom above measured ones, but those of Pt's alloys with Cr or Fe (CrPt₃, FePt, FePt₃ and Fe₃Pt) lay about as far below.", "r²SCAN can give a metal moments that are too large, or that the real one lacks, and can choose the wrong order."], "caution": "Some of these results are doubtful; see the notes after them.", "structure": {"cell": {"a": 3.53, "c": 10.579}, "sites": [["Cr", "1a", 0, 0, 0], ["Ni", "1c", 0.5, 0.5, 0], ["Ni", "2e", 0, 0.5, 0.5], ["Ni", "2h", 0.5, 0.5, 0.3335], ["Ni", "4i", 0, 0.5, 0.1653], ["Ge", "2g", 0, 0, 0.333]], "relaxed_in": "r²SCAN", "before_relaxation": {"source": "a calculated one from the Alexandria database", "space_group": "P4/mmm", "cell": {"a": 3.567, "c": 10.69}, "sites": [["Cr", "1a", 0, 0, 0], ["Ni", "1c", 0.5, 0.5, 0], ["Ni", "2e", 0, 0.5, 0.5], ["Ni", "2h", 0.5, 0.5, 0.3324], ["Ni", "4i", 0, 0.5, 0.1634], ["Ge", "2g", 0, 0, 0.3333]]}}, "values": {"formation_energy_eV_per_atom": -0.145, "energy_above_hull_meV_per_atom": 18, "cohesive_energy_eV_per_atom": 4.57, "band_gap_eV": 0.0, "states_at_fermi_level_per_eV_per_atom": 0.64, "unenhanced_sommerfeld_coefficient_mJ_per_K2_per_mol_of_atoms": 1.52, "density_g_per_cm3": 9.14, "volume_Å3_per_atom": 10.99, "magnetic_order": "ferromagnetic", "kind_of_order_is_decided_in_this_method": false, "net_moment_μB_per_formula_unit": 1.9, "dimensions_of_bonding": 3, "is_polar": false, "nearest_neighbours_Å": {"Cr–Ni": 2.48, "Ni–Ni": 2.48, "Ni–Ge": 2.5}, "neighbours": {"Cr": "12 Ni (8 at 2.48 and 4 at 2.50 Å) [cuboctahedron]", "Ni1": "8 Ni at 2.48 Å and 4 Cr at 2.50 Å [cuboctahedron]", "Ni2": "8 Ni (4 at 2.49 and 4 at 2.50 Å) and 4 Ge at 2.50 Å [cuboctahedron]", "Ni3": "8 Ni (4 at 2.49 and 4 at 2.51 Å) and 4 Ge at 2.50 Å [cuboctahedron]", "Ni4": "2 Cr at 2.48 Å, 8 Ni (2 at 2.48, 4 at 2.50 and 2 at 2.51 Å) and 2 Ge at 2.50 Å [cuboctahedron]", "Ge": "12 Ni at 2.50 Å [cuboctahedron]"}, "shortest_distances_of_other_pairs_Å": {"Cr–Ge": 3.52, "Cr–Cr": 3.53, "Ge–Ge": 3.53}, "lowest_mixture_of_other_formulas": [{"formula": "Ni3Ge", "space_group": "Pm-3m", "share_of_atoms": 0.667, "formation_energy_eV_per_atom": -0.244, "structure_is_from": "the Materials Project"}, {"formula": "Ni", "share_of_atoms": 0.25}, {"formula": "Cr", "share_of_atoms": 0.083}], "energy_above_that_mixture_meV_per_atom": 18}, "notes_on_the_results": {"notes": ["The formation energy is relative to antiferromagnetic bcc Cr, ferromagnetic fcc Ni and diamond Ge.", "The relaxed crystal is itself among the listed phases, one from Alexandria.", "The magnetic order is undecided, since the lowest states are too close to rank with confidence."]}, "run_times": {"relaxation_and_ground_state": ["The learned potential PET-OMat, first guess at the structure, which DFT may not use (12 atoms): 7 s on 4 vCPUs (Intel Xeon).", "r²SCAN single point, 11 runs: from 7 s (12 atoms, 256 k-points, light settings) to 2.1 min (12 atoms, 784 k-points, spin-polarised) on 4 vCPUs, summing to 10 min.", "r²SCAN single point (48 atoms, 64 k-points, spin-polarised, light settings): 71 s on 16 vCPUs (Intel Xeon).", "r²SCAN single point (48 atoms, 64 k-points, spin-polarised, light settings): 5 s on one H100 GPU.", "r²SCAN relaxation (12 atoms, 288 k-points, spin-polarised, 6 steps): 67 s on 4 vCPUs (Intel Xeon Platinum 8488C).", "r²SCAN single point with band energies (12 atoms, 784 k-points, bands at 164 k-points, spin-polarised): 4 s on one H100 GPU.", "Together these used 66 vCPU-minutes and 9 s of an H100."]}}